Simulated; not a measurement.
{"reaction": "Be(NEt2)2 → BeH(NEt2) + EtN=CHMe", "what": "β-Hydride elimination from NEt2 in bis(diethylamido)beryllium, in the gas", "ligands": {"NEt2": "diethylamido"}, "about": "Each species is calculated as one uncharged molecule in vacuum, in its lowest form found, whatever its form in a real solid, liquid or vapour. Molecules are chosen to fill series, and some have never been made.", "series": ["β-Hydride elimination from NEt2 in M(NEt2)2, in the gas", "β-Hydride elimination from X in BeX2, in the gas"], "method": {"program": "The DFT code, in Gaussian basis sets, with all electrons and scalar relativity (X2C).", "structures": "Shapes, conformers and spins were searched with the learned potential OrbMol-v2. The lowest few of each spin were then relaxed in PBE0-D3(BJ), which also gave the harmonic vibrations. That used x2c-TZVPPall on C and H, and the energies' basis on other atoms.", "energies": "Single points on those structures, each with a search for lower electronic states, in x2c-TZVPPall (quadruple zeta from K on) with added diffuse functions, and with no counterpoise correction. Open shells are unrestricted, and so is a singlet where that lowers it. Each species has the spin that is lowest in ωB97M-V, which is the main method. ωB97M(2) is a double hybrid.", "CCSD(T)": "On restricted Hartree–Fock orbitals, in x2c-TZVPPall, plus MP2's change on going to x2c-QZVPPall with added diffuse functions. Hf to Hg instead have cc-pwCVTZ-PP and cc-pwCVQZ-PP, with core potentials. The valence is correlated, with any shells just under it, and the rest is frozen. It isn't extrapolated to a complete basis.", "thermal_terms": "An ideal gas at 1 bar, of rigid rotors with PBE0-D3(BJ)'s unscaled harmonic vibrations. The entropy of modes under about 100 cm⁻¹ is damped by Grimme's formula. Only one conformer counts, so entropies and free energies of floppy molecules are rough. All the methods share these terms, and the spin–orbit shift.", "charges_and_bond_orders": "Intrinsic charges and spin populations come from the DFT code's own form of intrinsic atomic orbitals, and bond orders are Wiberg–Mayer indices in similar orbitals.", "spin_orbit_coupling": "Only degenerate radicals' first-order lowering is counted, from their PBE0 orbitals, or for a free atom from the DFT code's built-in PBE atom."}, "check_against_measurements": "This kind of step is unchecked, as the check had no such case. On 16 measured enthalpies of reductive elimination (of H2, CH4, SiH4 or a halogen, mostly from groups 13 and 14), ωB97M-V is off by a mean of 11 kJ/mol (3.7%), and passes the marks that were set beforehand.", "check_of_the_search": "Of 139 random reactions that were searched again, with 2.5 times the effort and other random starts, 0 of 263 species and 2 of 32 saddles came out over 4 kJ/mol lower. The largest fall in a barrier was 41 kJ/mol (13%). The reaction enthalpies moved by a mean of 0.1 kJ/mol (0.04%). That leaves out 1 whose repeat hadn't ended.", "products_less_reactants": {"enthalpy_at_298_K_kJ_per_mol": {"ωB97M-V": 169.0, "PBE0-D3(BJ)": 179.5, "r²SCAN-D4": 171.4, "ωB97M(2)": 168.0, "CCSD(T)": 170.0}, "agreement": "The 5 values agree on its sign. They span 11 kJ/mol, or 7% of ωB97M-V's.", "its_parts_kJ_per_mol": {"ωB97M-V electronic energy": 188.6, "spin–orbit shift": 0.0, "PBE0-D3(BJ) zero-point energy": -20.5, "heating to 298 K": 0.9}, "PBE0-D3(BJ)_entropy_at_298_K_J_per_mol_K": 176, "ωB97M-V_Gibbs_energy_at_1_bar_kJ_per_mol": {"298 K": 117, "500 K": 77, "700 K": 37}, "D3(BJ)_dispersion's_part_of_PBE0's_value_kJ_per_mol": 16.4}, "barrier": {"path": "One step, in the reactant's spin, in which a hydrogen moves from the ligand's β carbon to the centre, through a four-membered ring. No other mechanism was searched, and one may be faster.", "search": "It's the lowest found in 48 tries with the learned potential OrbMol-v2, refined in PBE0-D3(BJ). It was followed downhill to both sides in PBE0-D3(BJ) too.", "check_against_measurements": "This reaction counts as unchecked, as the check had too few cases like it. A check on 9 measured activation energies (of β-hydride elimination from alkyls of B, Al and Ga, and of the decay of SiH4, Si2H6 and GeH4) missed its marks, as only 5 gave a saddle in PBE0. With ωB97M-V added for such saddles, 9 of the same cases give one, and ωB97M-V is off by a mean of 10 kJ/mol (6.3%), and most on Si2H6, whose saddle lies under its products. Its changes between like molecules are 83% off, and too few are clear for a verdict.", "notes": ["In enthalpy the saddle lies below the separate products, so parting those takes more than this barrier."], "from_the_separate_reactants_to_the_saddle_without_tunnelling": {"enthalpy_at_298_K_kJ_per_mol": {"ωB97M-V": 159.8, "PBE0-D3(BJ)": 159.2, "r²SCAN-D4": 147.8, "ωB97M(2)": 160.9, "CCSD(T)": 160.9}, "agreement": "The 5 values agree on its sign. They span 13 kJ/mol, or 8% of ωB97M-V's.", "its_parts_kJ_per_mol": {"ωB97M-V electronic energy": 174.5, "spin–orbit shift": 0.0, "PBE0-D3(BJ) zero-point energy": -12.7, "heating to 298 K": -2.0}, "PBE0-D3(BJ)_entropy_at_298_K_J_per_mol_K": -15, "ωB97M-V_Gibbs_energy_at_1_bar_kJ_per_mol": {"298 K": 164, "500 K": 166, "700 K": 167}, "D3(BJ)_dispersion's_part_of_PBE0's_value_kJ_per_mol": -1.3}, "saddle_in_PBE0-D3(BJ)": {"imaginary_wavenumber_cm⁻¹": 184, "breaking": [{"bond": "C–H", "length_Å": 2.029, "order": 0.18}, {"bond": "Be–N", "length_Å": 1.772, "order": 0.16}], "forming": [{"bond": "Be–H", "length_Å": 1.403, "order": 0.35}], "moving_hydrogen's_intrinsic_charge_e": -0.55, "centre's_intrinsic_charge_e": 1.51, "atoms_Å": "Be 0.000 0.000 0.000; C -3.778 1.356 0.365; C -2.261 1.348 0.334; N -1.761 -0.017 0.193; C -1.451 -0.637 1.294; C -1.272 -2.113 1.331; H -4.180 0.889 -0.534; H -4.154 0.806 1.230; H -4.154 2.379 0.422; H -1.905 1.928 -0.517; H -1.862 1.821 1.243; H -1.563 -0.138 2.263; H 0.548 -0.289 1.259; H -0.530 -2.404 2.071; H -2.237 -2.551 1.613; H -0.998 -2.502 0.351; C 2.912 0.162 -0.472; C 2.015 0.595 -1.610; N 0.606 0.420 -1.343; C -0.208 0.656 -2.513; C -0.233 2.101 -3.001; H 2.754 -0.890 -0.225; H 2.715 0.743 0.431; H 3.960 0.299 -0.745; H 2.245 1.643 -1.851; H 2.284 0.021 -2.513; H -1.230 0.336 -2.292; H 0.139 0.019 -3.343; H 0.752 2.436 -3.329; H -0.562 2.774 -2.206; H -0.916 2.209 -3.847"}}, "rates": {"method": "Transition-state theory for this one path, with no tunnelling or recrossing. It's capped where the step or its reverse would outrun the collisions of hard spheres 5 Å across. It's the forward rate alone, in the high-pressure limit, so a small molecule at a reactor's pressure can be far slower, and a surface far faster. The rates aren't checked against measurements, and an error of 10 kJ/mol changes one 8-fold at 300 °C. The methods share their entropies, whose error can be tenfold too, and isn't in the spread.", "200 °C": {"log10_of_the_rate_per_s": {"ωB97M-V": -5.3, "PBE0-D3(BJ)": -5.2, "r²SCAN-D4": -4.0, "ωB97M(2)": -5.4, "CCSD(T)": -5.4}, "spread_across_methods_in_powers_of_ten": 1.4, "in_ωB97M-V": {"set_by": "the saddle", "ΔH_kJ_per_mol": 160, "log10_of_the_prefactor_of_exp(−ΔH/RT)_per_s": 12.3}}, "300 °C": {"log10_of_the_rate_per_s": {"ωB97M-V": -2.1, "PBE0-D3(BJ)": -2.0, "r²SCAN-D4": -1.0, "ωB97M(2)": -2.2, "CCSD(T)": -2.2}, "spread_across_methods_in_powers_of_ten": 1.2, "in_ωB97M-V": {"set_by": "the saddle", "ΔH_kJ_per_mol": 160, "log10_of_the_prefactor_of_exp(−ΔH/RT)_per_s": 12.4}}, "400 °C": {"log10_of_the_rate_per_s": {"ωB97M-V": 0.2, "PBE0-D3(BJ)": 0.2, "r²SCAN-D4": 1.1, "ωB97M(2)": 0.1, "CCSD(T)": 0.1}, "spread_across_methods_in_powers_of_ten": 1.0, "in_ωB97M-V": {"set_by": "the saddle", "ΔH_kJ_per_mol": 159, "log10_of_the_prefactor_of_exp(−ΔH/RT)_per_s": 12.5}}}, "species": [{"species": "Be(NEt2)2", "name": "bis(diethylamido)beryllium", "formula": "C8H20BeN2", "spin": "singlet", "starts_relaxed": {"by the learned potential": 48, "by DFT, until clearly higher": 2}, "in_PBE0-D3(BJ)": {"bonds_to_the_centre": [{"ligand": "NEt2", "count": 2, "distances_Å": {"Be–N": 1.512}, "bond_order": 0.51, "relaxed_force_constant_N_per_m": 424, "ligand's_intrinsic_charge_e": -0.77}], "angles_degrees": {"N–Be–N": [177]}, "centre's_charge_e": {"intrinsic": 1.54, "Bader": 1.69}, "dipole_moment_D": 0.17, "highest_filled_level_eV": -5.96, "orbital_gap_eV": 5.76, "zero_point_energy_kJ_per_mol": 734.0, "entropy_at_298_K_J_per_mol_K": 510, "strongest_harmonic_infrared_bands_[cm⁻¹,km/mol]": [[1210, 182], [1364, 156], [1549, 237], [2961, 248], [2967, 243]], "atoms_Å": "Be 0.000 0.000 0.000; C -1.669 1.953 1.238; C -1.598 0.626 1.964; N -0.699 -0.291 1.309; C -0.504 -1.539 2.014; C -1.709 -2.470 1.998; H -0.686 2.429 1.196; H -2.023 1.820 0.212; H -2.354 2.640 1.738; H -1.267 0.795 3.001; H -2.613 0.210 2.037; H -0.224 -1.335 3.059; H 0.349 -2.062 1.570; H -1.486 -3.400 2.526; H -2.576 -2.016 2.481; H -1.988 -2.716 0.971; C 2.573 1.236 -0.048; C 2.025 0.846 -1.405; N 0.728 0.225 -1.309; C 0.190 -0.153 -2.591; C -1.169 -0.809 -2.470; H 2.671 0.361 0.601; H 1.915 1.953 0.450; H 3.558 1.695 -0.141; H 1.971 1.741 -2.045; H 2.735 0.167 -1.902; H 0.880 -0.840 -3.104; H 0.109 0.731 -3.244; H -1.891 -0.134 -2.002; H -1.114 -1.717 -1.863; H -1.559 -1.086 -3.451"}}, {"species": "BeH(NEt2)", "name": "(diethylamido)hydridoberyllium", "formula": "C4H11BeN", "spin": "singlet", "starts_relaxed": {"by the learned potential": 32, "by DFT, until clearly higher": 2}, "in_PBE0-D3(BJ)": {"bonds_to_the_centre": [{"ligand": "H", "count": 1, "distances_Å": {"Be–H": 1.337}, "bond_order": 0.64, "relaxed_force_constant_N_per_m": 239, "ligand's_intrinsic_charge_e": -0.56}, {"ligand": "NEt2", "count": 1, "distances_Å": {"Be–N": 1.506}, "bond_order": 0.47, "relaxed_force_constant_N_per_m": 435, "ligand's_intrinsic_charge_e": -0.8}], "angles_degrees": {"H–Be–N": [180]}, "centre's_charge_e": {"intrinsic": 1.36, "Bader": 1.66}, "dipole_moment_D": 1.61, "highest_filled_level_eV": -6.32, "orbital_gap_eV": 6.15, "zero_point_energy_kJ_per_mol": 385.5, "entropy_at_298_K_J_per_mol_K": 355, "strongest_harmonic_infrared_bands_[cm⁻¹,km/mol]": [[569, 291], [1207, 107], [1315, 90], [2139, 215], [2973, 164]], "atoms_Å": "Be 0.000 0.000 0.000; H -0.567 -0.634 1.032; C 1.822 2.119 0.459; C 1.575 1.800 -1.001; N 0.640 0.715 -1.161; C 0.378 0.378 -2.538; C -0.606 -0.766 -2.659; H 0.894 2.412 0.959; H 2.236 1.254 0.985; H 2.530 2.941 0.569; H 2.530 1.551 -1.487; H 1.201 2.700 -1.513; H -0.014 1.256 -3.074; H 1.316 0.109 -3.046; H -0.798 -1.013 -3.703; H -1.565 -0.510 -2.198; H -0.222 -1.667 -2.171"}}, {"species": "EtN=CHMe", "name": "N-ethylethanimine", "formula": "C4H9N", "smiles": "CC=NCC", "spin": "singlet"}], "run_times": ["search over shapes, conformers and spins, with the learned potential OrbMol-v2, 3 runs (14 to 31 atoms): 39 to 359 s each on 4 vCPUs (AMD EPYC).", "PBE0-D3(BJ) relaxations and vibrations, in the DFT code (31 atoms): 299 s on 16 vCPUs (AMD EPYC).", "single points in four functionals, with PBE0's charges and bond orders, in the DFT code, 2 runs (31 atoms): 101 to 126 s each on 16 vCPUs (AMD EPYC).", "PBE0-D3(BJ) relaxations and vibrations, in the DFT code (17 atoms): 82 s on 8 vCPUs (AMD EPYC).", "single points in four functionals, with PBE0's charges and bond orders, in the DFT code (17 atoms): 68 s on 8 vCPUs (AMD EPYC).", "PBE0-D3(BJ) relaxations and vibrations, in the DFT code (14 atoms): 23 s on 4 vCPUs (AMD EPYC).", "single points in four functionals, with PBE0's charges and bond orders, in the DFT code (14 atoms): 47 s on 4 vCPUs (AMD EPYC).", "CCSD(T) in a triple-zeta basis, and MP2 in a quadruple-zeta one, in the DFT code, 2 runs (31 atoms): 38 to 40 s each on one H200.", "CCSD(T) in a triple-zeta basis, and MP2 in a quadruple-zeta one, in the DFT code, 2 runs (14 to 17 atoms): 19 to 77 s each on 16 vCPUs (AMD EPYC).", "search for the saddle point, with the learned potential OrbMol-v2 (31 atoms): 1,092 s on 4 vCPUs (AMD EPYC).", "PBE0-D3(BJ) saddle search and vibrations, in the DFT code (31 atoms): 372 s on 16 vCPUs (AMD EPYC)."]}